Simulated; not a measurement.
{"step": "CH2CNHCH2* → CH2CNHCH* + H*", "face": "Co(0001)", "about": "Part of a network of reactions for the thermal atomic layer deposition of Co on itself. The slab was cut from the crystal at rev-vdW-DF2's lattice (a = 2.478, c = 4.003 Å), and is 6.0 Å thick, with its lowest 50% of atoms held. It's a magnet in rev-vdW-DF2, with up to 1.7 μB on an atom, and the learned potentials that proposed its structures take no spin. In rev-vdW-DF2's tests of this slab with Cl, CO and an adatom, a finer k-mesh than the energies' moved an energy of adsorption by up to 0.02 eV (1.2%), a wider cell (where the site was the same) by 0.01 eV (0.7%), and more held layers by 0.02 eV (0.9%), where the percentages are of those energies' mean size. r²SCAN+rVV10 makes the clean slab a stronger magnet than rev-vdW-DF2 does (1.80 μB an atom against 1.67), and can stand apart on it: counted from CH₄ and H₂, it puts a C atom 0.67 eV higher, against at most 0.13 on the pure metals without spin.", "method": "Plane-wave PAW DFT in our DFT code. rev-vdW-DF2 made the structures and vibrations, from starts that learned potentials proposed, and r²SCAN+rVV10, optB88-vdW and RPBE are single points on those structures. optB88-vdW is close kin to rev-vdW-DF2, so their agreement shows little, and RPBE has no dispersion, so it binds large fragments too weakly. A star marks what is adsorbed. Each fragment is alone in its cell on a clean face, where a film that grows is crowded and rough. Energies are electronic, with no zero-point energy unless they say so. The slab is Co64, with its lowest 32 atoms held, in a cell of 0.85 nm² by 22.5 Å, with a dipole correction. Its k-mesh is 2×2 shifted for structures and 3×3 shifted for energies, which are extrapolated from a Gaussian smearing of 0.2 eV. Each energy had a search for lower electronic states. rev-vdW-DF2's also tested for a magnet, and the other methods have spin only where it found one. Wavenumbers are with the slab held still, so by the reduced mass the stretch of a bond to one of its atoms is too low, by up to about half where that atom is much the lighter. Reactants and products are each at their lowest found, and apart, from runs that aren't among those timed here. Atoms count as bonded within 1.22 times the sum of their covalent radii plus 0.1 Å, and hollows of different stacking aren't told apart.", "search": "The learned potential PET-MAD began 18 scans and 40 guesses with the bonds half made, and refined the lowest, which it also tried at 24 other places. Another learned potential climbed from 32 copies of the lowest tops. DFT tried 4 of the lowest paths, and a lower one may exist. Moves between sites and conformers are taken to be faster than the step. One calculator jumped between all these structures, which is the likely cause of any warning on its trajectory's energy.", "known_errors": ["Against 15 barriers of small molecules on Ru, Rh, Ir and NiAl, derived from measurements (three are those of functionals that match molecular beams, one of them RPBE), the mean absolute error was 0.41 eV (46% of the mean size) in rev-vdW-DF2, 0.50 (55%) in r²SCAN+rVV10, 0.35 (39%) in optB88-vdW and 0.16 (18%) in RPBE. On average rev-vdW-DF2 put the 7 from the gas 0.56 eV (77%) too low, the 5 splittings on the surface 0.29 eV (31%) too low and the 3 recombinations 0.28 eV (22%) too high. In rev-vdW-DF2, 29 differences between them of over 0.2 eV (0.87 on average) were 58% off, and 86% had the right sign. So rev-vdW-DF2 missed our pass mark (0.2 eV and 25%, with differences under 50% off and 85% right in sign). RPBE met it. Trends between faces are barely tested. No measured case had a halogen, a precursor or a large ligand, or was on Mo or a silicide.", "A random 162 steps were searched again on PET-MAD alone, about three times as hard and from another seed. In rev-vdW-DF2 its top was over 0.1 eV lower (about 14% of a typical barrier) in 24, and that much higher in 11. Only 10 of the lower ones were converged saddles that lead to the products, and those were at most 0.5 eV lower.", "As a test of the program alone, VASP made r²SCAN+rVV10 single points on the same structures for 1099 steps of smaller fragments without spin. Its barriers differed from our DFT code's by a mean 0.004 eV (0.6% of their mean size), and by at most 0.03."], "outcome": "The top is a saddle that was converged on DFT's forces, with a negative curvature along its mode. DFT relaxations from its two sides gave the structures before and after it. Those could stop at 0.05 eV/Å, so either may be a shelf and no true minimum.", "top_above_the_reactants_eV": {"rev-vdW-DF2": 0.41, "r²SCAN+rVV10": 0.46, "optB88-vdW": 0.46, "RPBE": 0.47, "range": "0.06 eV, 13% of their mean size (0.05 eV without RPBE)"}, "reaction_energy_eV": {"rev-vdW-DF2": -0.1, "r²SCAN+rVV10": -0.13, "optB88-vdW": -0.07, "RPBE": -0.06, "range": "0.07 eV, of values near zero (0.06 eV without RPBE)", "signs": "agree"}, "rates": {"about": "By transition-state theory, at kT/h over the highest in free energy of the top and the two sides, with no tunnelling, diffusion or count of equivalent paths. Where two fragments meet, a constant is per site, and is to be multiplied by both coverages. The adsorbate's atoms vibrate harmonically on a rigid slab, with imaginary modes and those under 50 cm⁻¹ raised to that, which understates the entropy of what is loosely bound.", "°C": [200, 300, 400], "forward": {"rev-vdW-DF2_zero_point_change_to_the_top_eV": -0.13, "rev-vdW-DF2_prefactor_over_the_top_at_300_°C_per_s": "8.9e+12", "log10_rate_constant_per_s": {"rev-vdW-DF2": [9.9, 10.5, 10.9], "r²SCAN+rVV10": [9.4, 10.1, 10.5], "optB88-vdW": [9.4, 10.1, 10.6], "RPBE": [9.3, 10.0, 10.5], "range": [0.6, 0.5, 0.4], "range_without_RPBE": [0.5, 0.4, 0.4]}}, "backward": {"rev-vdW-DF2_zero_point_change_to_the_top_eV": -0.02, "rev-vdW-DF2_prefactor_over_the_top_at_300_°C_per_s": "1.2e+13", "log10_rate_constant_per_s": {"rev-vdW-DF2": [7.7, 8.7, 9.4], "r²SCAN+rVV10": [6.9, 8.0, 8.8], "optB88-vdW": [7.6, 8.6, 9.3], "RPBE": [7.6, 8.6, 9.3], "range": [0.8, 0.7, 0.6], "range_without_RPBE": [0.8, 0.7, 0.6]}}}, "in_rev-vdW-DF2": {"apart": {"CH2CNHCH2*": "C to 1 Co; C to 3 Co (×2); N to 1 Co", "CH2CNHCH*": "C to 3 Co (×2); N to 1 Co; C to 1 Co", "H*": "H to 3 Co"}, "along_the_path": {"before": {"eV_against_the_top_on_the_structures_mesh": -0.39, "parting_C7–H9_Å": 1.13, "bonded": "C to 1 Co; C to 3 Co (×2); N to 1 Co"}, "top": {"eV_against_the_top_on_the_structures_mesh": 0.0, "parting_C7–H9_Å": 1.63, "bonded": "C to 1 Co; C to 3 Co (×2); N to 1 Co; H to 1 Co"}, "after": {"eV_against_the_top_on_the_structures_mesh": -0.5, "parting_C7–H9_Å": 2.73, "bonded": "C to 1 Co; C to 3 Co (×2); N to 1 Co; H to 3 Co"}}, "at_the_top": {"bonds_to_the_slab_Å": {"C1–Co(s)": [2.08], "C4–Co(s)": [1.91, 2.17, 2.35], "N5–Co(s)": [2.12], "C7–Co(s)": [1.88, 2.08, 2.24], "H9–Co(s)": [1.53]}, "own_bonds_Å": {"C1–H2": 1.09, "C1–H3": 1.1, "C1–C4": 1.43, "C4–N5": 1.41, "N5–H6": 1.03, "N5–C7": 1.41, "C7–H8": 1.11}, "bader_charge_e": -0.74, "bader_charges_e": {"C1": -0.17, "H2": 0.03, "H3": 0.01, "C4": 0.07, "N5": -1.1, "H6": 0.39, "C7": 0.04, "H8": 0.05, "H9": -0.06}, "work_function_eV": {"clean": 5.21, "with_it": 4.12}, "d_band_centre_of_the_bonded_atoms_when_clean_eV": -1.39, "moment_of_the_cell_μB": {"clean": 106.89, "with_it": 104.52}, "largest_move_of_a_slab_atom_Å": 0.1, "wavenumbers_cm-1": "811i 125 171 192 290 305 374 412 464 524 598 628 657 823 843 888 1064 1082 1216 1235 1396 1418 1814 2898 2949 3028 3327", "structure_Å": "C1 0.00 0.00 2.09; H2 -1.00 0.40 2.29; H3 0.76 0.36 2.80; C4 0.11 -1.32 1.56; N5 1.15 -2.13 2.06; H6 1.68 -1.81 2.87; C7 1.46 -3.39 1.50; H8 2.16 -3.93 2.17; H9 0.13 -4.32 1.56; Co(s) 0.48 0.23 0.09; Co(s) 1.79 -1.94 0.05; Co(s) -0.83 -1.95 0.03; Co(s) 2.98 -4.08 0.01; Co(s) 0.46 -4.13 0.09"}}, "run_times": ["a search for a fragment's poses with the learned potential PET-MAD (73 atoms): 420 s on 16 vCPUs (AMD EPYC).", "a search for a step's saddles with the learned potential PET-MAD (73 atoms): 709 s on 16 vCPUs (AMD EPYC).", "rev-vdW-DF2 search for a saddle and its ends in our DFT code, with the learned potential PET-MAD choosing the steps, 2 runs (73 atoms): 1,090 to 1,192 s each on 16 vCPUs (AMD EPYC, Intel Xeon).", "rev-vdW-DF2 relaxation of a slab in our DFT code (64 atoms): 82 s on 16 vCPUs (Intel Xeon).", "rev-vdW-DF2 single point on a slab in our DFT code, with a search for lower electronic states, 3 runs (64 to 73 atoms): 138 to 331 s each on 16 vCPUs (Intel Xeon).", "r²SCAN+rVV10 single point on a slab in our DFT code, with a search for lower electronic states, 2 runs (64 to 73 atoms): 241 to 439 s each on 16 vCPUs (AMD EPYC).", "optB88-vdW single point on a slab in our DFT code, with a search for lower electronic states, 2 runs (64 to 73 atoms): 212 to 277 s each on 16 vCPUs (AMD EPYC, Intel Xeon).", "RPBE single point on a slab in our DFT code, with a search for lower electronic states, 2 runs (64 to 73 atoms): 124 to 142 s each on 16 vCPUs (AMD EPYC).", "searches for saddles and their ends with a learned potential, and not DFT (73 atoms): 15 s on one shared H100.", "rev-vdW-DF2 force constants of an adsorbate by finite differences in our DFT code, 2 runs (73 atoms): 618 to 827 s each on 16 vCPUs (AMD EPYC, Intel Xeon)."]}